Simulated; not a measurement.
{"formula": "Ba6Ca", "space_group": "R-3m", "property": "electric field gradients and quadrupole couplings", "method": {"name": "r²SCAN", "program": "dft", "known_error": "In our tests on 74 crystals, none a known magnet or with a U, 83 quadrupole couplings lay typically 10% from the measured ones, but small ones can be far off, and in four salts with nearly degenerate d orbitals Fe's Mössbauer splittings were mostly 1.6 to 3 times too large."}, "caution": "Some of these results are doubtful; see the notes after them.", "structure": {"cell": {"a": 7.039, "c": 30.338}, "sites": [["Ba", "6c", 0, 0, 0.1398], ["Ba", "6c", 0, 0, 0.2872], ["Ba", "6c", 0, 0, 0.427], ["Ca", "3a", 0, 0, 0]], "relaxed_in": "r²SCAN", "starting_structure": "a calculated one from the Alexandria database"}, "values": {"sites": null}, "ground_state": {"method": "r²SCAN", "program": "dft", "energy_above_hull_meV_per_atom": 0, "magnetic_order": "antiferromagnetic"}, "notes_on_the_results": {"notes": ["The run for the nuclei lost most of the crystal's weak moments, so its values aren't those of the magnetic state.", "The gradients are for atoms at rest. Vzz is the tensor's principal value of largest size, in 10²¹ V/m², and η its asymmetry. C_Q is the size of eQVzz/h, for ¹³⁷Ba, which has spin 3/2 and Q = +236 mb (Stone, IAEA, INDC(NDS)-0833, 2021). A site's number counts its element's sites in the structure's order. None is given as a value, since a gradient at Ba didn't settle.", "The gradient at Ba1 didn't settle, since its Vzz of about −2.07 changes by 1.59 on a coarser mesh of k-points.", "The gradient at Ba2 didn't settle, since its Vzz of about +2.13 changes by 1.40 on a coarser mesh of k-points.", "The gradient at Ba3 didn't settle, since its Vzz of about −0.81 changes by 0.97 on a coarser mesh of k-points.", "Vzz at other sites: Ca +0.51. Vzz at Ca is unsure, since it changes much with the k-points.", "At another element's site that isn't called unsure, a coarser mesh of k-points may change the gradient by up to a quarter, or by 0.04 × 10²¹ V/m² where it is small.", "The remaining notes are on the crystal's structure and ground state.", "DFT often gives a metal weak moments that the real one lacks, so this one's may not be real.", "In its magnetic order, a distortion strains the crystal by up to 0.9% and shifts atoms by up to 0.06 Å, which is averaged out in the structure that is given."]}, "run_times": {"this_property": ["r²SCAN single point with electric field gradients, 2 runs (14 atoms, spin-polarised): 6.1 min (240 k-points) and 11 min (120 k-points) on 16 vCPUs (AMD EPYC)."]}}